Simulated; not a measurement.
{"formula": "PtSc4Se2S", "space_group": "P2/m", "property": "band gap", "method": {"name": "HSE06, without phonons or spin–orbit coupling", "program": "dft", "known_error": "In our tests HSE06 closed several narrow gaps, of up to 0.3 eV, and an optical one of 0.75 eV. A zero can also be false where the real crystal has a lower symmetry."}, "notes": ["The calculation keeps the crystal's symmetry, so it could miss a gap that needs orbitals or charges to order, or atoms to pair."], "values": {"band_gap_eV": 0.0, "band_gap_with_spin_orbit_eV": null}, "structure": {"cell": {"a": 6.697, "b": 3.768, "c": 6.711, "beta": 109.24}, "sites": [["Pt", "1a", 0, 0, 0], ["Sc", "2m", 0.233, 0, 0.7454], ["Sc", "2n", 0.2301, 0.5, 0.2392], ["Se", "1e", 0.5, 0.5, 0], ["Se", "1g", 0.5, 0, 0.5], ["S", "1f", 0, 0.5, 0.5]], "relaxed_in": "r²SCAN", "starting_structure": "a calculated one from the Alexandria database"}, "ground_state": {"method": "r²SCAN", "program": "dft", "energy_above_hull_meV_per_atom": 74, "band_gap_eV": 0.0, "band_gap_with_spin_orbit_eV": 0.0, "magnetic_order": "none"}, "notes_on_the_results": {"notes": ["HSE06 with spin–orbit coupling wasn't run, since so plain a metal would have no gap with it either."]}, "run_times": {"this_property": ["HSE06 single point with band energies (8 atoms, 96 k-points, bands at 9 k-points): 23 s on 16 vCPUs (AMD EPYC).", "HSE06 single point (8 atoms, 96 k-points): 21 s on 16 vCPUs (AMD EPYC).", "Together these used 12 vCPU-minutes."]}}